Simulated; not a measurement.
{"formula": "Y3CSb", "space_group": "Cmcm", "property": "Bader charges", "method": {"name": "r²SCAN, with Bader's analysis of the density", "program": "our DFT code", "known_error": "In our tests on over 100 crystals, our DFT code's and VASP's mean charges of an element differed by 0.01 e in the median, and by about 0.3 e at most, in perchlorates, where our DFT code's match a calculation with all the electrons."}, "notes": ["Sites are numbered by element in the order of the structure's list, and are given only where an element's atoms differ by 0.05 e or more.", "A Bader charge is not an oxidation state: in a salt it's usually smaller, and in an alloy it also counts how the atoms share the space.", "Our own script averages the atoms' charges, and gives any maximum of the density on a bond between two like atoms of a non-metal or metalloid to those atoms.", "Electrons between the atoms, as in an electride, count as an atom's unless the density has a maximum there.", "The values leave out spin–orbit coupling.", "The remaining notes are on the crystal's structure and ground state.", "r²SCAN can give a metal moments that are too large, or that the real one lacks, and can choose the wrong order."], "structure": {"cell": {"a": 3.887, "b": 12.644, "c": 9.631}, "sites": [["Y", "4c", 0, 0.052, 0.25], ["Y", "8f", 0, 0.3765, 0.0494], ["C", "4a", 0, 0, 0], ["Sb", "4c", 0, 0.7474, 0.25]], "relaxed_in": "r²SCAN", "starting_structure": "a calculated one from the Open Quantum Materials Database"}, "values": {"mean_charges_e": {"Y": 1.52, "C": -2.41, "Sb": -2.05}, "charges_of_unlike_sites_e": {"Y1": 1.47, "Y2": 1.54}, "mean_basin_volumes_Å3": {"Y": 17.9, "C": 21.8, "Sb": 41.9}, "electrons_outside_the_atoms_per_formula_unit": 0.09}, "ground_state": {"method": "r²SCAN", "program": "our DFT code", "energy_above_hull_meV_per_atom": 0, "magnetic_order": "antiferromagnetic"}, "notes_on_the_results": {"notes": ["The density has maxima away from the nuclei, whose 0.09 electrons per formula unit belong to no atom."]}, "run_times": {"this_property": ["Our DFT code, r²SCAN single point with Bader charges (20 atoms, 216 k-points, spin-polarised): 63 s on 16 vCPUs (AMD EPYC)."]}}